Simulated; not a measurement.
{"formula": "K2LiCdCl5", "space_group": "Cmc2_1", "property": "refractive index and optical absorption", "method": {"name": "r²SCAN+rVV10 by independent particles, moved to HSE06's gap, without excitons, local fields, phonons or spin–orbit coupling", "program": "dft", "known_error": "In our tests on 54 crystals with direct gaps over 1.2 eV, it missed the refractive index measured below the gap by 3% on average, while Abbe numbers were about a quarter too high, and absorption near the edge was often only half the measured."}, "notes": ["The onsets rest on HSE06's gap, which is too narrow in such halides, and leave out excitons, which lower a real edge and so take back part of that error. In our tests on five, that gap lay from 1.5 eV under the measured edge of absorption to 0.3 above it.", "The remaining notes are on the crystal's structure and ground state.", "The gap of a halide in r²SCAN+rVV10 is typically 25 to 35% too narrow, by our tests."], "values": {"refractive_index_at_long_wavelengths": 1.68, "electronic_permittivity": 2.81, "refractive_index_at_589_nm": 1.7, "refractive_index_at_589_nm_by_polarisation": {"along a": 1.7, "along b": 1.71, "along c": 1.68}, "birefringence_at_long_wavelengths": 0.023, "birefringence_at_589_nm": 0.026, "abbe_number": 44, "onset_of_direct_absorption_at_1_per_μm_eV": 5.38, "onset_above_band_gap_eV": 0.21, "onset_of_direct_absorption_at_10_per_μm_eV": 6.05, "direct_absorption_at_589_nm_per_μm": 0, "efficiency_of_an_ideal_solar_cell_0.5_μm_thick_by_direct_absorption_percent": 0.0}, "structure": {"cell": {"a": 4.037, "b": 17.561, "c": 12.661}, "sites": [["K", "4a", 0, 0.1057, 0], ["K", "4a", 0, 0.1289, 0.3716], ["Li", "4a", 0, 0.4439, 0.2404], ["Cd", "4a", 0, 0.2091, 0.6623], ["Cl", "4a", 0, 0.0606, 0.6446], ["Cl", "4a", 0, 0.2846, 0.0232], ["Cl", "4a", 0, 0.3088, 0.3036], ["Cl", "4a", 0, 0.353, 0.6812], ["Cl", "4a", 0, 0.5016, 0.4001]], "relaxed_in": "r²SCAN+rVV10", "starting_structure": "a calculated one from the Alexandria database"}, "ground_state": {"method": "r²SCAN+rVV10", "program": "dft", "energy_above_hull_meV_per_atom": 12, "magnetic_order": "none"}, "notes_on_the_results": {"notes": ["Every transition is moved up by 0.86 eV, which makes the least direct gap 5.18 eV, as in HSE06. That is also its band gap, to within 0.02 eV.", "The transition across r²SCAN+rVV10's least direct gap, at Γ, is weak: its Kane energy 2|p|²/m is 0.13 eV, as a mean over polarisations (0.38 along a, 0.00 along b and 0.00 along c). The first transition at that point whose mean Kane energy is 1 eV or more lies 0.14 eV higher.", "Some polarisation reaches 1 per μm at 5.34 eV, and at 5.57 eV all of them do, a spread of 0.23 eV. By axis, it is first reached at 5.57 eV along a, 5.38 eV along b and 5.34 eV along c.", "Up to 12 eV, the mean ε₂, smoothed by 0.1 eV, has peaks of 3.6 at 8.8 eV and 4.2 at 10.7 eV."]}, "run_times": {"this_property": ["HSE06 single point with band energies (18 atoms, 20 k-points, bands at 5 k-points): 46 s on 16 vCPUs (Intel Xeon).", "r²SCAN+rVV10 single point with independent-particle optics (18 atoms, 81 k-points, 158 bands, k·p interpolation between the k-points): 30 s on 16 vCPUs (Intel Xeon).", "r²SCAN+rVV10 single point with independent-particle optics (18 atoms, 81 k-points, 1 k-point for the optics, 42 empty bands): 16 s on 16 vCPUs (AMD EPYC).", "Together these used 25 vCPU-minutes."]}}